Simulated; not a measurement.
{"formula": "NiPtCl6", "space_group": "P-31c", "property": "orbital make-up of the electronic states", "method": {"name": "r²SCAN+U+rVV10 (U = 2.4 eV on Ni), with Löwdin's projections of the states", "program": "our DFT code", "known_error": "In our tests on eleven compounds of Cr to Ni, VASP's U, which acts on other orbitals than our DFT code's, gave the d states 1 to 9 points more of the valence edge, in one made the lowest empty state another band's, and moved the d states' centre up by up to 0.4 eV and the anion's p down by up to 0.6 in the five where those were compared, while another choice of orbitals often changes a share by 10 to 60% of itself."}, "notes": ["Our DFT code projects the states on free atoms' orbitals, made orthogonal by Löwdin's method, and our own script averages over energy, so counts and shares are approximate.", "A shell's centre is the mean energy of the middle 80% of its filled states, over all its element's atoms, and its marks are the means around their 10% and 90% points. Its count includes its share of the bonds, so a formally empty shell has one too.", "Energies are from the valence-band top, and states are counted down to −12 eV, or −17 for Cl 3p. A shell may have gaps between its marks, so its centre is a mean and needn't be a level. Weight in a distant band can pull a mark far out, and the centre too.", "The U lowers the filled states of the shell that it acts on and raises the empty ones, so these figures depend on its size.", "The shares of the highest filled and the lowest empty state are means over any states that are degenerate with them. Those within 0.3 eV can differ, since a flatter band nearby can outweigh that state.", "The rest of the states lies in shells that aren't named, such as most elements' outer s, or in no orbital, as between the atoms. Most metals' empty p shells aren't projected on, so their neighbours' counts and shares take in part of that weight.", "These states are calculated without spin–orbit coupling, which would split Pt 5d.", "The remaining notes are on the crystal's structure and ground state.", "In our tests on five chlorides and bromides, the gap in r²SCAN with a U was up to 1.5 eV too narrow.", "r²SCAN+U+rVV10 can choose the wrong magnetic order, or give one to a crystal that really has none."], "structure": {"cell": {"a": 6.008, "c": 11.333}, "sites": [["Ni", "2a", 0, 0, 0.25], ["Pt", "2c", "1/3", "2/3", 0.25], ["Cl", "12i", 0.0217, 0.3425, 0.1323]], "relaxed_in": "r²SCAN+U+rVV10 (U = 2.4 eV on Ni)", "starting_structure": "a guess, made by putting other elements into another crystal's structure, and relaxing or resizing it with learned potentials"}, "values": {"filled_shells": {"Ni 3d": {"electrons_per_atom": 8.3, "centre_eV": -3.02, "lower_mark_eV": -5.1, "upper_mark_eV": -1.2}, "Pt 5d": {"electrons_per_atom": 8.0, "centre_eV": -3.53, "lower_mark_eV": -5.3, "upper_mark_eV": -0.4}, "Cl 3p": {"electrons_per_atom": 5.4, "centre_eV": -2.22, "lower_mark_eV": -5.0, "upper_mark_eV": -0.4}}, "shares_within_0.3_eV_of_the_valence_band_top_percent": {"Cl 3p": 75, "Pt 5d": 20, "Ni 3d": 5, "the rest": 1}, "shares_within_0.3_eV_of_the_conduction_band_bottom_percent": {"Cl 3p": 56, "Pt 5d": 39, "the rest": 5}, "shares_of_the_highest_filled_state_percent": {"Cl 3p": 72, "Pt 5d": 23, "Ni 3d": 4, "the rest": 1}, "shares_of_the_lowest_empty_state_percent": {"Cl 3p": 55, "Pt 5d": 40, "the rest": 5}}, "ground_state": {"method": "r²SCAN+U+rVV10", "program": "our DFT code", "energy_above_hull_meV_per_atom": 0, "magnetic_order": "antiferromagnetic"}, "run_times": {"this_property": ["Our DFT code, r²SCAN+U+rVV10 single point with density of states (16 atoms, 75 k-points, 605-point k-mesh for the density of states, spin-polarised): 57 s on 16 vCPUs (AMD EPYC)."]}}